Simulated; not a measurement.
{"formula": "NbV2Rh3", "space_group": "P4/mmm", "property": "orbital make-up of the electronic states", "method": {"name": "r²SCAN, with Löwdin's projections of the states", "program": "our DFT code", "known_error": "In our tests on 61 crystals, our DFT code and VASP agreed within 0.05 eV on a centre and 1 point on a share nine times in ten, but another choice of orbitals often changes a share by 10 to 60% of itself, and typically moves a centre by 0.1 eV, or by 0.3 for an early metal's d and 0.7 for a metal's p."}, "notes": ["Our DFT code projects the states on free atoms' orbitals, made orthogonal by Löwdin's method, and our own script averages over energy, so counts and shares are approximate.", "A shell's centre is the mean energy of the middle 80% of its filled states, over all its element's atoms, and its marks are the means around their 10% and 90% points. Its count includes its share of the bonds, so a formally empty shell has one too.", "Energies are from the Fermi level, and states are counted down to −12 eV, or −17 for Nb 4d and V 3d. A shell may have gaps between its marks, so its centre is a mean and needn't be a level. Weight in a distant band can pull a mark far out, and the centre too.", "Densities of states are of both spins, and are converged to about 5%, except beside narrow peaks and in dips. Those at the Fermi level are averaged over about 0.1 eV, so beside a steep edge they take in its tail.", "The rest of the states lies in shells that aren't named, such as most elements' outer s, or in no orbital, as between the atoms. Most metals' empty p shells aren't projected on, so their neighbours' counts and shares take in part of that weight.", "The remaining notes are on the crystal's structure and ground state.", "r²SCAN can give a metal moments that are too large, or that the real one lacks, and can choose the wrong order."], "values": {"filled_shells": {"Nb 4d": {"electrons_per_atom": 4.1, "centre_eV": -2.42, "lower_mark_eV": -4.9, "upper_mark_eV": -0.5}, "V 3d": {"electrons_per_atom": 3.8, "centre_eV": -2.3, "lower_mark_eV": -4.8, "upper_mark_eV": -0.4}, "Rh 4d": {"electrons_per_atom": 8.2, "centre_eV": -3.28, "lower_mark_eV": -4.9, "upper_mark_eV": -1.3}}, "states_at_the_fermi_level_per_eV_per_atom": 0.73, "mean_states_per_eV_per_atom_in_ranges_from_the_fermi_level": {"−1.5 to 0 eV": 0.95, "−0.3 to 0 eV": 0.75, "0 to 0.3 eV": 0.79, "0 to 1.5 eV": 1.22}, "shares_at_the_fermi_level_percent": {"V 3d": 49, "Rh 4d": 23, "Nb 4d": 17, "the rest": 11}, "states_at_the_fermi_level_per_eV_per_atom_of_its_element": {"Nb 4d": 0.74, "V 3d": 1.07, "Rh 4d": 0.34}}, "structure": {"cell": {"a": 2.795, "c": 10.97}, "sites": [["Nb", "1a", 0, 0, 0], ["V", "2g", 0, 0, 0.338], ["Rh", "1d", 0.5, 0.5, 0.5], ["Rh", "2h", 0.5, 0.5, 0.1853]], "relaxed_in": "r²SCAN", "starting_structure": "a calculated one from the Alexandria database"}, "ground_state": {"method": "r²SCAN", "program": "our DFT code", "energy_above_hull_meV_per_atom": 43, "magnetic_order": "antiferromagnetic"}, "notes_on_the_results": {"notes": ["Within 1.5 eV of the Fermi level the density of states, per eV and atom and averaged over about 0.1 eV, is highest (1.60) at +0.65 eV. Within 1.5 eV of the Fermi level it is lowest (0.71) at −0.05 eV."]}, "run_times": {"this_property": ["Our DFT code, r²SCAN single point with density of states (12 atoms, 507 k-points, 1,587-point k-mesh for the density of states, spin-polarised): 39 s on 16 vCPUs (AMD EPYC)."]}}